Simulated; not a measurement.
{"defect": "a dangling bond on C, backed by three Si (a C adatom over a second-layer C)", "passivant": "H", "place": "0.4 Å into the amorphous SiO₂ from interface 1, the Si face, (0001), of 4H-SiC under nitrided SiO₂", "stack": "nitrided SiO₂ on the polar faces of 4H-SiC", "series": ["one dangling bond's passivants (at H182, a dangling bond on C, backed by three Si (a C adatom over a second-layer C)) in a stack of nitrided SiO₂ on the polar faces of 4H-SiC, by the passivant", "H on the dangling bonds in a stack of nitrided SiO₂ on the polar faces of 4H-SiC"], "model": "The clean cell has 283 atoms and is 11.1 × 11.1 Å in the plane. It repeats 15 Å of 4H-SiC and 12 Å of amorphous SiO₂, with no vacuum. In the plane the 4H-SiC has r²SCAN's lattice constant (a = 3.078 Å). The film is one small, fully bonded network of about 2.3 g/cm³, which stands in for the glass. It has five N atoms near interface 1, but its band edges and permittivity are taken as the pure oxide's. Interface 1 has six Si–O and five Si–N bonds to the film, with one C adatom on three Si. Interface 2 has three C–Si and three C–O bonds to the film, with eight threefold N atoms in place of C. The cell is one of 48 networks that were annealed by switching bonds under a model of springs, with three H atoms on chosen sorts of site. The learned potential PET-MAD relaxed the lowest, and r²SCAN chose among eight for a low energy, a clean gap, a small field in the channel and a usual density. The cell was aged until 47 anneals and pushes with PET-MAD proposed nothing that r²SCAN put 0.01 eV lower. r²SCAN then relaxed its atoms and its period. A real interface has many local structures, and this is only one.", "method": "Plane-wave PAW DFT in our DFT code, with waves that fade out about a cutoff of 510 eV and end at 561, the one k-point (¼, ¼, ¼) and 0.01 eV of Gaussian smearing. The meta-GGA r²SCAN and the screened hybrid HSE06 each relaxed all the atoms, at a fixed lattice. The learned potential PET-MAD, which knows no charge, relaxed 11 starts of the bare defect and 13 with the passivant, and proposed their forms. Rough neutral single points, and then the relaxed states' orbitals, suggested which charges could be stable with the Fermi level between about -1.6 and 4.7 eV on HSE06's scale below. No charge past ±4 was tried, nor past ±2 in a cell that differs from the clean one only by an O atom or an added H. r²SCAN relaxed the likeliest forms, and any that were built by rule, with the charge +1, 0 or −1 when bare and +2, +1 or 0 with the passivant. In each charge that the passivated one held, it also relaxed any new form among the lowest two that another learned potential found from those forms and 32 or more distortions. HSE06 relaxed the lowest of them, and further starts. Each charge's lowest state was then solved again with a free spin and a search for lower electronic states. A charge counts only if it stays at the defect, and its periodic images are removed by this study's own solution of Komsa and Pasquarello's model for layered dielectrics. The single points are only of the charges that HSE06 holds. So small a cell can't show a shallow level. A layer's band edges are calculated apart, in the same functional on a k-mesh, and lined up by the potential at its inner atoms. They are the bulk material's, and lack a thin layer's confinement, though a monolayer's are those of the lone sheet. A crystal's have r²SCAN's shift from spin–orbit coupling, which nothing else has, and a glass's lie in the tails of its bands. No energy has vibrations or temperature.", "known_errors": "Against 10 measured activation energies of H₂'s reaction with dangling bonds and of the H's loss, with zero-point terms, HSE06 was 0.35 eV off on average (16% of their size). That missed our marks, but beat predicting no change between like cases. The others' mean misses were: HISS 0.36 eV (17%), r²SCAN 0.39 eV (18%). At the Si and Ge of a channel, its barriers counted from H₂ in the gas were on average 0.33 eV too low (21%), and its energies to free an H atom 0.48 eV too high (18%). Some of the measured barriers count from H₂ dissolved in the oxide, which could move that first error by 0.1 eV (6%) either way. Those are all in Si, SiGe, SiC or SiO₂, and no other material's, passivant's or step's energy was checked. r²SCAN's anharmonic X–H stretches were on average 2.6% from 12 measured ones, some of them on free surfaces. That failed our check, as it did no better between like cases than predicting no change. Against 10 measured levels of dangling bonds at Si and SiC under SiO₂, HSE06 was 0.58 eV off on average (28% of the gap). That failed our check, as it did no better between like cases than predicting no change. On Si its +1/0 levels were on average 0.31 eV too low (28%), and its 0/−1 levels 0.13 eV too high (12%). On SiC those of a C adatom over a second-layer C, which may not be the measured centre, were 2.01 eV too high (62%). On the hollow site, which was tried afterwards, its +1/0 level was 0.43 eV too low (13%), and its 0/−1 level 0.92 eV too high (28%). Against 46 measured levels of main-group defects in bulk crystals, placed in the middle of such stacks' channels, HSE06 gave a value for 43, and was 0.13 eV off on average (7% of the gap). That missed our marks, but beat predicting no change between like cases. Against 24 measured levels of transition metals placed likewise, HSE06 was 0.18 eV off on average (13% of the gap). That passed our check. Against 9 measured levels in insulators, which are less surely assigned, HSE06 gave a value for 7, and was 0.54 eV off on average (8% of the insulator's calculated gap), mostly too low. That missed our marks, but beat predicting no change between like cases. Against 36 measured valence offsets at insulators, HSE06 was 0.73 eV off on average (36% of their size), mostly too low. That missed our marks, but beat predicting no change between like cases. HSE06's isotropic hyperfine couplings were a median of 22% from 9 measured ones. That missed our marks, but beat predicting no change between like cases. A 4×4 k-mesh moved r²SCAN's formation energies of seven defects by up to 0.03 eV (about 1%) in a stack on Si that is 12 Å wide, and a Si vacancy's by 0.18 eV (about 5%) in one of 11 Å. The search for forms had one round unless the method says two, and it can miss a lower one, above all in a glass. After one round, a harder search put some charge over 0.1 eV lower in r²SCAN in 18 of 70 random defects, by 0.55 eV on average (19% of those formation energies) and up to 1.3. After two, a third round did so in 8 of 50 others, by 0.47 eV on average (23% of those formation energies) and up to 1.0. A state with fewer than two unpaired electrons had our DFT code's light search for lower electronic states, and its standard one lowered none of 180 such states. In 139 defects, VASP's r²SCAN levels on the same structures differed by 0.02 eV on average (0.8% of the first layer's HSE06 gap). In 73 cases drawn at random, a wider search from another seed found a passivated form over 0.1 eV lower in r²SCAN for 21, by up to 3.44 eV (74% of its binding energy). In 69 cases, VASP's r²SCAN binding energy on the same structures differed by 0.03 eV on average (0.5%).", "notes": ["The passivated site is the clean stack's own, which was built round this H.", "In each charge the search preferred forms in which the passivant stays as a cap on that atom. One with other bonds can be lower.", "The lone interstitial: In HSE06's charge +1 it brings the new bonds Si106–H284 and C121–H284. In HSE06's charge −1 it brings the new bonds Si76–H284, Si81–H284, Si87–H284 and Si116–H284.", "Where a charge has rebonded, that goes into its binding and reaction energies too.", "Bare: The defect may have further levels in its own layer's wider gap, since a charge whose orbital lies in the bands of 4H-SiC can't be kept on it here.", "Bare: At a level outside the gap of 4H-SiC, one of the two charges would in time give its carrier to those bands. It stays at the defect here, since this thin cell's gap is wider or its own atoms hold it.", "With the passivant: In HSE06's charge +1 every held start rebonded, so that the defect left the site at which it was made, or spread into the glass. A level to a charge that stayed includes that rearrangement, which needn't be undone when the carrier returns.", "With the passivant: In r²SCAN charge +2 lies 0.82 eV lower, by its relaxation alone, once the defect has moved to a site nearby, which isn't counted here.", "With the passivant: In charge +1 the atoms ended in different forms in HSE06 and r²SCAN, so part of their difference is one of structure.", "With the passivant: The defect may have further levels in its own layer's wider gap, since a charge whose orbital lies in the bands of 4H-SiC can't be kept on it here.", "The interstitial H that some binding energies count from isn't at the named place in every charge. In HSE06 its charge −1 lies 7.1 Å into the 4H-SiC."], "conventions": "Edges, levels and orbitals count from each functional's own valence edge of 4H-SiC, where that layer comes nearest to the bare defect, though a lone interstitial inside that layer counts from the edge at its own place. A built-in field makes that edge vary with depth, which moves any energy that changes the charge. A binding energy is what it takes to remove the passivant, and a reaction energy is negative where passivation gives energy off. An energy at an edge or at mid-gap has the Fermi level there in 4H-SiC, and each defect in its lowest held charge. Atoms keep their numbers in the clean stack, added ones follow those, and z runs across the layers. Each near atom is at its periodic image nearest the defect, so a bond may cross the cell's edge. An IAO charge is an atom's charge in our DFT code's intrinsic atomic orbitals.", "band_edges_eV": {"HSE06": {"4H-SiC": {"valence": 0.0, "conduction": 3.13}, "amorphous SiO₂": {"valence": -2.56, "conduction": 4.92}}, "HISS": {"4H-SiC": {"valence": 0.0, "conduction": 3.67}, "amorphous SiO₂": {"valence": -2.93, "conduction": 5.61}}, "TASK": {"4H-SiC": {"valence": 0.0, "conduction": 2.96}, "amorphous SiO₂": {"valence": -2.39, "conduction": 6.1}}, "r²SCAN": {"4H-SiC": {"valence": 0.0, "conduction": 2.6}, "amorphous SiO₂": {"valence": -2.12, "conduction": 4.24}}, "G₀W₀ from HSE06, in the bulk crystal, on HSE06's scale, with no like correction to the defect's levels": {"known_error": "G₀W₀'s edges aren't shown to be better than the hybrids'. It has no vertex terms or vibrations, its gap of Si is 1.41 eV, or 26% over the 1.12 measured at room temperature, and a start from r²SCAN made seven crystals' gaps 6 to 15% narrower.", "4H-SiC": {"valence": -0.68, "conduction": 3.01}}}, "binding_energy_eV": {"against a free H atom": {"with both in charge +1": {"HSE06": 2.3, "HISS": 2.37, "r²SCAN": 2.14}, "with both in charge 0": {"HSE06": 4.63, "HISS": 4.66, "r²SCAN": 4.56}, "at the valence edge": {"HSE06": 2.38, "r²SCAN": 2.51}, "at mid-gap": {"HSE06": 3.67, "HISS": 3.61, "r²SCAN": 3.81}, "at the conduction edge": {"HSE06": 4.63, "HISS": 4.66, "r²SCAN": 4.56}}, "against interstitial H, as found at one place 4.9 Å into the 4H-SiC": {"at the valence edge, where HSE06 gives that the charge +1": {"HSE06": 0.73, "r²SCAN": 1.18}, "at mid-gap, where HSE06 gives that the charge +1": {"HSE06": 3.58, "r²SCAN": 3.79}, "at the conduction edge, where HSE06 gives that the charge −1": {"HSE06": 3.4, "r²SCAN": 3.41}}}, "reaction_energy_at_mid-gap_eV": {"exchanging atoms with H₂ molecules": {"HSE06": -1.4, "HISS": -1.34, "r²SCAN": -1.47}}, "effect on the gap of 4H-SiC": {"bare, it has a deep level in the gap; with the passivant, it has a deep level in the gap, with a charge that has rebonded": ["HSE06", "HISS"], "bare, it has a deep level in the gap; with the passivant, it is neutral across the gap": ["TASK", "r²SCAN"]}, "lowest_held_charges_as_the_Fermi_level_rises_through_that_gap": {"bare": {"HSE06": ["+1", "0"], "HISS": ["+1", "0"], "TASK": ["+1", "0", "−1"], "r²SCAN": ["+1", "0"]}, "passivated": {"HSE06": ["+2", "+1", "0"], "HISS": ["+2", "+1", "0"], "TASK": ["0"], "r²SCAN": ["0"]}}, "charge_transition_levels_eV": {"bare": {"+1/0": {"HSE06": 2.53, "HISS": 2.89, "TASK": 2.09, "r²SCAN": 2.06}, "0/−1": {"HSE06": 3.19, "HISS": 3.75, "TASK": 2.79, "r²SCAN": 2.77}}, "passivated": {"+2/+1": {"HSE06": 0.09, "HISS": 0.26, "TASK": -0.76, "r²SCAN": -0.23}, "+1/0": {"HSE06": 0.2, "HISS": 0.6, "TASK": -0.11, "r²SCAN": -0.37}}}, "agreement_of_the_functionals": {"spread_of_the_binding_energy_at_mid-gap": "0.20 eV, or 5% of HSE06's binding energy", "all_give_the_reaction_with_the_elements_one_sign": true}, "bare_at_mid-gap_in_HSE06": [{"charge": "+1", "net_spin_moment_mu_B": 0, "atoms": [{"atom": "C181", "bonds_angstrom": {"C152": 1.669, "Si178": 1.893, "Si166": 1.895, "Si168": 1.915}, "bond_angles_degrees": [62.4, 63.5, 63.8, 100.8, 101.5, 101.5], "iao_charge": -0.65, "iao_charge_in_the_clean_stack": -0.79}], "new_bonds_angstrom": {"C152–C181": 1.67}, "largest_move_of_a_host_atom_angstrom": {"within 5 Å": 0.49, "beyond": 0.04}, "included_correction_for_periodic_images_eV": 0.08}], "passivated_in_HSE06": [{"charge": "+2", "net_spin_moment_mu_B": 0, "atoms": [{"atom": "C181", "bonds_angstrom": {"H182": 1.092, "Si166": 1.876, "Si178": 1.944, "Si168": 1.952}, "bond_angles_degrees": [89.6, 101.5, 101.7, 111.9, 123.0, 124.6], "iao_charge": -0.92, "iao_charge_in_the_clean_stack": -0.79}, {"atom": "H182", "bonds_angstrom": {"C181": 1.092}, "iao_charge": 0.24, "iao_charge_in_the_clean_stack": 0.19}, {"atom": "C152", "bonds_angstrom": {"C123": 1.666, "Si137": 1.732, "Si178": 1.874, "Si168": 1.875}, "bond_angles_degrees": [73.4, 94.1, 121.1, 121.3, 124.5, 125.2], "iao_charge": -0.83, "iao_charge_in_the_clean_stack": -1.12}, {"atom": "Si166", "bonds_angstrom": {"C151": 1.832, "C159": 1.834, "C181": 1.876}, "bond_angles_degrees": [113.8, 121.9, 124.1], "iao_charge": 1.18, "iao_charge_in_the_clean_stack": 1.0}], "distances_across_the_defect_angstrom": {"C181–H182": 1.09}, "new_bonds_angstrom": {"C123–C152": 1.67}, "broken_bonds_angstrom": {"C152–Si166": 2.93}, "largest_move_of_a_host_atom_angstrom": {"within 5 Å": 0.94, "beyond": 0.09}, "localised_orbitals": [{"eV": 1.58, "spin": "both", "filling": 0.0, "share_on_the_near_atoms": 0.7, "largest_shares": {"Si166": 0.39}}], "included_correction_for_periodic_images_eV": 0.13}, {"charge": "+1", "net_spin_moment_mu_B": 1, "atoms": [{"atom": "C181", "bonds_angstrom": {"H182": 1.086, "Si166": 1.932, "Si168": 1.939}, "bond_angles_degrees": [88.8, 134.9, 135.9], "iao_charge": -0.66, "iao_charge_in_the_clean_stack": -0.79}, {"atom": "H182", "bonds_angstrom": {"C181": 1.086}, "iao_charge": 0.21, "iao_charge_in_the_clean_stack": 0.19}, {"atom": "Si178", "bonds_angstrom": {"C152": 1.791, "C160": 1.804, "C153": 1.807}, "bond_angles_degrees": [115.6, 117.6, 118.4], "iao_charge": 1.19, "iao_charge_in_the_clean_stack": 0.99}], "distances_across_the_defect_angstrom": {"C181–H182": 1.09}, "broken_bonds_angstrom": {"Si178–C181": 3.21}, "largest_move_of_a_host_atom_angstrom": {"within 5 Å": 0.94, "beyond": 0.14}, "hirshfeld_spins": {"C181": 0.65}, "hyperfine_couplings_MHz": [{"atom": "C181", "isotope": "C-13", "isotropic": 91.1, "principal_values": [21.0, 24.3, 228.0]}, {"atom": "H182", "isotope": "H-1", "isotropic": -38.1, "principal_values": [-71.4, -39.2, -3.6]}, {"atom": "Si166", "isotope": "Si-29", "isotropic": 41.4, "principal_values": [36.9, 41.1, 46.2]}, {"atom": "Si168", "isotope": "Si-29", "isotropic": 40.4, "principal_values": [36.2, 39.8, 45.1]}], "localised_orbitals": [{"eV": -0.77, "spin": "up", "filling": 1.0, "share_on_the_near_atoms": 0.39, "largest_shares": {"C181": 0.22}}, {"eV": 1.83, "spin": "down", "filling": 0.0, "share_on_the_near_atoms": 0.73, "largest_shares": {"C181": 0.25, "Si178": 0.18, "C152": 0.08, "Si166": 0.04}}, {"eV": 2.29, "spin": "up", "filling": 0.0, "share_on_the_near_atoms": 0.53, "largest_shares": {"Si178": 0.38, "C153": 0.06}}, {"eV": 2.71, "spin": "down", "filling": 0.0, "share_on_the_near_atoms": 0.64, "largest_shares": {"C181": 0.25, "Si178": 0.21, "H182": 0.04}}], "included_correction_for_periodic_images_eV": 0.06}, {"charge": "0", "net_spin_moment_mu_B": 0, "atoms": [{"atom": "C181", "bonds_angstrom": {"H182": 1.088, "Si166": 1.982, "Si178": 2.011, "Si168": 2.012}, "bond_angles_degrees": [82.8, 82.9, 83.1, 128.9, 130.1, 131.3], "iao_charge": -0.79, "iao_charge_in_the_clean_stack": -0.79}, {"atom": "H182", "bonds_angstrom": {"C181": 1.088}, "iao_charge": 0.19, "iao_charge_in_the_clean_stack": 0.19}], "distances_across_the_defect_angstrom": {"C181–H182": 1.09}, "largest_move_of_a_host_atom_angstrom": {"within 5 Å": 0.01, "beyond": 0.01}, "included_correction_for_periodic_images_eV": 0.0, "near_atoms_angstrom": {"H182": [-0.01, -0.01, 0.54], "C181": [0.01, 0.01, -0.54], "Si166": [-0.37, -1.44, -1.83], "Si178": [-1.1, 1.1, -1.83], "Si168": [1.48, 0.45, -1.84], "O282": [-1.46, 2.16, 0.97], "C152": [0.01, 0.04, -2.86], "Si211": [-0.12, 2.98, 1.46], "O268": [-3.43, -1.09, -0.16], "N189": [0.9, 3.51, 0.14], "C151": [0.87, -2.87, -2.23], "O234": [0.43, 2.38, 2.88], "C159": [-2.1, -2.11, -2.39], "C155": [2.1, 2.22, -2.29], "C160": [-2.92, 0.76, -2.37], "C153": [-0.85, 2.97, -2.28], "C154": [2.96, -0.67, -2.35], "O254": [3.21, 0.65, 2.12], "O264": [1.79, -1.3, 3.23]}}], "hydrogen's_vibrations_in_r²SCAN": {"charge": "0", "stretches_with_only_that_bond's_atoms_moving_per_cm": [{"bond": "C181–H182", "length_angstrom": 1.09, "with_H": {"harmonic": 3100, "anharmonic_fundamental": 2977}, "with_D": {"harmonic": 2276, "anharmonic_fundamental": 2209}}], "harmonic_modes_of_its_H_with_all_other_atoms_held_per_cm": [904, 945, 2982], "their_zero_point_energy_eV": {"H": 0.299, "D": 0.212}}, "higher_forms_with_the_passivant": {"charge +1": {"r²SCAN": [{"eV_higher": 1.13, "net_spin_moment_mu_B": 1, "new_bonds_angstrom": {"C123–C152": 1.67}, "broken_bonds_angstrom": {"C152–Si166": 3.27}}]}}, "run_times": ["r²SCAN relaxation in our DFT code, 36 runs (282 to 284 atoms): 42 to 433 s each on 16 vCPUs (AMD EPYC, Intel Xeon).", "search of the defect's forms with the learned potential PET-MAD, 4 runs (282 to 284 atoms): 306 to 948 s each on 16 vCPUs (AMD EPYC, Intel Xeon).", "r²SCAN single point with a search for lower states in our DFT code, 10 runs (282 to 284 atoms): 92 to 328 s each on 16 vCPUs (AMD EPYC, Intel Xeon).", "r²SCAN rough single points on the proposed forms in our DFT code, 9 runs (282 to 284 atoms): 28 to 357 s each on 16 vCPUs (AMD EPYC, Intel Xeon).", "HSE06 relaxation in our DFT code, 12 runs (282 to 284 atoms): 154 to 2,229 s each on 16 vCPUs (AMD EPYC, Intel Xeon).", "HSE06 single point with a search for lower states in our DFT code, 2 runs (283 to 284 atoms): 33 to 34 s each on one H100.", "HSE06 single point with a search for lower states in our DFT code, 5 runs (282 to 284 atoms): 29 to 39 s each on one H200.", "HISS single point with a search for lower states in our DFT code, 4 runs (282 to 283 atoms): 47 to 58 s each on one H200.", "TASK single point with a search for lower states in our DFT code, 7 runs (282 to 283 atoms): 86 to 176 s each on 16 vCPUs (AMD EPYC, Intel Xeon).", "relaxations with a learned potential, and not DFT, 9 runs (283 to 284 atoms): 7 to 12 s each on one shared H100.", "HSE06 single point with a search for lower states in our DFT code, 3 runs (283 atoms): 479 to 1,946 s each on 32 vCPUs (AMD EPYC, AMD EPYC 9755, Intel Xeon).", "HISS single point with a search for lower states in our DFT code, 3 runs (283 atoms): 673 to 1,598 s each on 32 vCPUs (AMD EPYC, Intel Xeon).", "r²SCAN displacements of hydrogen in our DFT code (283 atoms): 271 s on 16 vCPUs (AMD EPYC).", "HSE06 relaxation in our DFT code (284 atoms): 18 s on one H100.", "HSE06 relaxation in our DFT code (284 atoms): 21 s on one H200."]}